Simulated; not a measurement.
{"material": "amorphous SiO₂/largely crystalline HfO₂ with an oxide layer of 50% Mo and 50% Ti", "family": "dipole layers between amorphous silica and largely crystalline hafnia", "design": {"dopant": "Mo", "codopant": "Ti", "share": 50}, "added_cations_1e14_per_cm2": {"Mo": 3.63, "Ti": 3.63}, "method": "Learned potentials made this structure. NEP89 quenched the two films, and PET-MAD relaxed them, and then, with every mass set to 25 u, melted the middle of the stack at 5000 K, held it at 3200 K for 4.5 ps, cooled it to 1400 K in 9 ps and then to 100 K, and relaxed it. r²SCAN at 500 eV (PAW, Γ point, dipole correction) then relaxed it for up to 12 steps, towards 0.12 eV/Å. Atoms tagged 0 stayed where the potentials put them, and those tagged 2 moved as one body. The undoped stacks' and crystalline oxides' values were calculated beforehand in the DFT code, with the same PAW files. A threshold shift is the vacuum step of a blank, which is the same stack with a layer of HfO₂, less this stack's.", "check_against_measurements": "This method missed its check: for six elements, differences between mean shifts were 0.32 V off, where 0.25 was allowed and predicting no change gives 0.44. That supports a large change's direction, and not its size. The other quantities are unchecked. No measured shift was compared for Mo. Measured with Ti alone, in other stacks: about +0.25 V for 1 nm of its oxide (Maeng et al., Applied Physics Letters 96, 082905, 2010).", "limits": "There is no silicon channel, gate metal or fixed charge, and the layer was put at the interface by hand. The potentials have no explicit long-range electrostatics. PET-MAD's energies favour large dipoles more than r²SCAN's do, so it probably exaggerates differences between layers. The slab's free faces can set its gap. The melt's height is fixed by an assumed volume for each oxide, which the added thickness mostly repeats.", "note": "This is one small glass. Its step scatters from glass to glass by 0.6 to 1.2 V, depending on the layer, so only the mean of many is a prediction. A state's shares are as the DFT code divides it among the atoms, and another division would give other shares.", "zero_of_the_shifts": "The blank only adds HfO₂ to HfO₂, which should shift nothing, yet its vacuum step lies 0.26 ± 0.05 V from that of the stack with no layer, for an unknown cause. So the zero of these shifts is unsure by about that much, and those from the blank were mostly more negative than the measured ones.", "threshold_shift_of_all_cells_V": {"mean": -0.268, "standard_error": 0.067, "cells": 127, "mean_from_the_stack_with_no_layer": -0.002}, "r2SCAN": {"vacuum_step_hafnia_less_silica_eV": -1.582, "slab_gap_eV": 2.319, "highest_filled_state_shares": {"O": 0.95, "Si": 0.0, "Hf": 0.05, "Ti": 0.0, "Mo": 0.0}, "lowest_empty_state_shares": {"O": 0.31, "Si": 0.0, "Hf": 0.02, "Ti": 0.16, "Mo": 0.51}, "threshold_shift_V": 0.167, "largest_force_left_eV_per_angstrom": 0.089, "dopants": {"Mo": {"effective_coordination_number": 4.09, "oxygen_bond_angstrom": 1.788, "share_of_its_oxygens_on_Si": 0.11, "share_of_its_oxygens_on_Hf": 0.39}, "Ti": {"effective_coordination_number": 4.47, "oxygen_bond_angstrom": 1.861, "share_of_its_oxygens_on_Si": 0.29, "share_of_its_oxygens_on_Hf": 0.35}}, "Si_O_Si_bridges": 43, "oxygens_on_one_Si": 10, "O_O_bonds": 0}, "structure_from_the_learned_potentials": {"cell_angstrom": [10.5, 10.5, 30.0], "elements": "O O O O O Si Si O Si Si Si O Si Si O O O Si O Si Si O O Si Si Si O O O O O Si O O O O O O O O Si O O O Si O O O O O O O O Si O O O Si Si O Si Si Si O Si O Si O O O O O Hf O O O Hf O Hf O O O O O O O Hf O O O Hf Hf O O O O Hf O O O O O O Hf Hf O Hf O Hf O O Hf O O Hf Hf O O Hf O Hf O Hf O Hf O Hf O O Hf O Hf O O Hf O O O O O O O Hf Hf O O O Ti Mo O O O O O Ti O Mo Ti O O Mo O O O Ti Mo O O O O O O", "tags": "1010110000001111001011010011000100110011101000010101110010110100101101102112222212121122122122212121111111122221112221122112111222121212212112111111111111111111111111111111", "positions_angstrom": [[9.358, 7.364, 10.328], [6.463, 9.793, 5.285], [6.87, 0.26, 12.147], [7.145, 3.904, 5.666], [7.533, 9.377, 17.097], [9.233, 0.823, 8.989], [5.062, 9.721, 6.123], [4.737, 3.018, 6.209], [2.286, 0.317, 6.203], [1.471, 7.931, 7.472], [6.609, 5.971, 8.558], [3.157, 4.156, 7.939], [2.25, 5.563, 11.818], [8.477, 6.062, 10.76], [1.1, 8.104, 9.037], [0.757, 5.111, 12.192], [5.326, 6.929, 8.184], [5.747, 4.28, 6.401], [2.658, 7.044, 12.292], [3.699, 2.698, 7.399], [10.418, 8.553, 10.051], [5.971, 3.442, 12.368], [3.79, 0.089, 5.567], [10.352, 1.277, 13.445], [8.681, 3.822, 6.234], [6.807, 9.943, 8.552], [9.628, 9.91, 9.653], [4.744, 0.678, 10.817], [4.597, 8.189, 6.013], [6.177, 4.528, 7.952], [0.676, 4.201, 8.578], [3.606, 1.457, 9.922], [8.748, 3.639, 7.854], [8.982, 10.395, 5.346], [8.411, 5.904, 12.354], [6.973, 6.066, 10.121], [1.889, 9.407, 6.914], [8.011, 6.479, 7.838], [9.74, 2.164, 9.761], [7.606, 0.833, 8.895], [2.195, 4.145, 9.25], [4.516, 2.015, 8.618], [0.85, 0.99, 12.217], [9.978, 0.842, 7.562], [9.97, 1.032, 5.946], [5.452, 10.163, 7.662], [8.366, 7.775, 5.523], [2.67, 2.826, 10.144], [2.732, 6.909, 7.22], [0.723, 9.014, 11.364], [0.962, 0.732, 5.339], [2.188, 6.843, 16.227], [2.395, 0.332, 10.155], [2.6, 8.268, 13.36], [9.45, 2.54, 5.587], [2.49, 1.681, 7.076], [5.319, 8.669, 12.199], [7.912, 9.303, 5.864], [5.746, 9.971, 11.279], [6.385, 9.27, 9.949], [9.066, 6.73, 6.578], [5.48, 8.159, 13.756], [4.341, 6.862, 6.874], [4.889, 5.607, 5.969], [1.709, 10.293, 11.544], [9.337, 5.275, 5.896], [9.73, 3.67, 9.126], [1.258, 8.199, 14.223], [0.046, 7.358, 6.908], [2.418, 5.429, 10.204], [9.19, 4.684, 10.248], [7.828, 9.237, 7.498], [9.691, 9.59, 23.175], [9.609, 9.778, 21.064], [3.938, 8.145, 14.357], [0.304, 0.84, 22.895], [7.022, 7.839, 24.266], [5.871, 2.59, 24.705], [4.432, 2.588, 23.186], [3.063, 9.581, 24.648], [6.448, 1.476, 17.446], [0.619, 6.09, 24.711], [9.344, 4.321, 18.935], [5.872, 6.093, 24.705], [3.369, 7.36, 18.675], [9.556, 2.689, 21.05], [7.023, 4.34, 24.271], [3.062, 6.084, 24.659], [9.174, 8.126, 18.804], [0.304, 4.338, 22.899], [9.688, 2.59, 23.178], [2.915, 8.033, 20.532], [3.026, 0.838, 22.7], [5.552, 4.338, 22.889], [3.063, 2.58, 24.664], [0.994, 7.658, 20.046], [9.69, 6.09, 23.174], [4.166, 4.224, 18.924], [0.619, 2.587, 24.715], [8.98, 2.42, 16.741], [6.909, 10.379, 19.852], [4.362, 2.635, 21.017], [0.816, 9.943, 17.339], [5.584, 2.721, 18.923], [10.39, 6.166, 19.235], [3.066, 0.828, 16.249], [0.097, 9.521, 19.377], [5.553, 7.836, 22.88], [4.434, 6.086, 23.185], [3.029, 7.826, 22.699], [8.31, 2.593, 24.643], [5.194, 6.228, 19.005], [4.187, 9.535, 21.069], [3.924, 6.136, 20.876], [1.771, 7.835, 24.284], [1.77, 4.335, 24.291], [8.279, 4.34, 22.686], [1.313, 4.754, 19.585], [9.686, 4.692, 13.256], [8.279, 0.844, 22.686], [7.02, 0.84, 24.269], [6.966, 1.644, 14.819], [3.299, 0.839, 20.563], [8.31, 9.59, 24.636], [3.005, 4.183, 20.537], [1.886, 2.366, 20.338], [8.333, 0.871, 20.597], [3.027, 4.327, 22.707], [0.62, 9.587, 24.712], [4.436, 9.586, 23.177], [5.94, 8.012, 18.965], [1.772, 0.836, 24.287], [10.47, 5.528, 14.804], [0.307, 7.84, 22.89], [8.16, 4.362, 20.615], [5.872, 9.59, 24.698], [8.311, 6.094, 24.638], [9.673, 2.72, 13.32], [8.281, 7.838, 22.683], [4.405, 9.222, 16.968], [6.547, 5.202, 19.971], [5.55, 0.84, 22.884], [0.203, 2.826, 19.282], [5.872, 9.894, 18.229], [4.492, 0.965, 18.96], [3.287, 4.546, 12.548], [6.425, 3.934, 17.378], [6.172, 5.449, 15.548], [8.551, 7.904, 17.016], [6.524, 9.208, 14.426], [7.514, 6.538, 16.721], [1.978, 9.947, 19.943], [4.993, 6.266, 16.891], [7.143, 2.574, 20.148], [0.547, 7.041, 15.527], [3.981, 1.882, 13.461], [7.384, 2.71, 16.271], [7.43, 0.167, 13.829], [2.78, 9.698, 12.607], [9.81, 0.951, 19.119], [4.572, 3.464, 13.324], [1.201, 2.355, 17.544], [10.238, 6.648, 17.259], [0.732, 1.23, 14.837], [3.702, 7.609, 16.829], [1.419, 0.921, 16.495], [9.421, 5.944, 20.989], [4.94, 4.17, 15.001], [9.442, 8.279, 15.542], [6.024, 6.67, 14.19], [7.61, 4.277, 15.153], [9.223, 0.133, 13.667]]}, "structure_after_r2SCAN": {"cell_angstrom": [10.5, 10.5, 30.0], "elements": "O O O O O Si Si O Si Si Si O Si Si O O O Si O Si Si O O Si Si Si O O O O O Si O O O O O O O O Si O O O Si O O O O O O O O Si O O O Si Si O Si Si Si O Si O Si O O O O O Hf O O O Hf O Hf O O O O O O O Hf O O O Hf Hf O O O O Hf O O O O O O Hf Hf O Hf O Hf O O Hf O O Hf Hf O O Hf O Hf O Hf O Hf O Hf O O Hf O Hf O O Hf O O O O O O O Hf Hf O O O Ti Mo O O O O O Ti O Mo Ti O O Mo O O O Ti Mo O O O O O O", "tags": "1010110000001111001011010011000100110011101000010101110010110100101101102112222212121122122122212121111111122221112221122112111222121212212112111111111111111111111111111111", "positions_angstrom": [[9.384, 7.435, 10.331], [6.463, 9.793, 5.285], [7.068, 0.588, 12.044], [7.145, 3.904, 5.666], [7.954, 10.045, 17.015], [9.229, 0.853, 8.986], [5.062, 9.721, 6.123], [4.737, 3.018, 6.209], [2.286, 0.317, 6.203], [1.471, 7.931, 7.472], [6.609, 5.971, 8.558], [3.157, 4.156, 7.939], [2.369, 5.743, 11.829], [8.524, 6.115, 10.764], [1.112, 8.137, 9.037], [0.849, 5.553, 12.284], [5.326, 6.929, 8.184], [5.747, 4.28, 6.401], [3.034, 7.175, 12.243], [3.699, 2.698, 7.399], [10.452, 8.612, 10.064], [6.087, 3.908, 12.188], [3.79, 0.089, 5.567], [10.577, 1.619, 13.428], [8.681, 3.822, 6.234], [6.807, 9.943, 8.552], [9.64, 9.96, 9.677], [4.795, 0.887, 10.899], [4.597, 8.189, 6.013], [6.177, 4.528, 7.952], [0.676, 4.201, 8.578], [3.636, 1.541, 9.942], [8.748, 3.639, 7.854], [8.982, 10.395, 5.346], [8.51, 6.026, 12.367], [7.012, 6.1, 10.118], [1.889, 9.407, 6.914], [8.011, 6.479, 7.838], [9.727, 2.193, 9.765], [7.606, 0.85, 8.857], [2.198, 4.189, 9.258], [4.516, 2.015, 8.618], [0.969, 1.119, 12.187], [9.978, 0.842, 7.562], [9.97, 1.032, 5.946], [5.452, 10.163, 7.662], [8.366, 7.775, 5.523], [2.694, 2.89, 10.167], [2.732, 6.909, 7.22], [0.794, 9.102, 11.356], [0.962, 0.732, 5.339], [2.342, 7.728, 16.508], [2.467, 0.381, 10.118], [2.865, 8.411, 13.292], [9.45, 2.54, 5.587], [2.49, 1.681, 7.076], [5.511, 9.009, 12.293], [7.912, 9.303, 5.864], [5.886, 10.246, 11.292], [6.393, 9.39, 9.997], [9.066, 6.73, 6.578], [5.713, 8.633, 13.856], [4.341, 6.862, 6.874], [4.889, 5.607, 5.969], [1.776, 10.382, 11.517], [9.337, 5.275, 5.896], [9.724, 3.697, 9.131], [1.502, 8.25, 14.089], [0.046, 7.358, 6.908], [2.45, 5.473, 10.217], [9.234, 4.749, 10.234], [7.828, 9.237, 7.498], [10.186, 10.349, 23.155], [10.106, 10.518, 21.048], [4.147, 8.471, 14.401], [0.798, 1.6, 22.876], [7.517, 8.599, 24.246], [6.366, 3.349, 24.686], [4.926, 3.348, 23.166], [3.558, 10.341, 24.628], [6.924, 2.172, 17.406], [1.114, 6.85, 24.692], [9.817, 5.0, 18.942], [6.366, 6.853, 24.686], [3.87, 8.092, 18.707], [10.041, 3.422, 21.041], [7.518, 5.1, 24.252], [3.556, 6.844, 24.64], [9.68, 8.873, 18.73], [0.799, 5.098, 22.879], [10.183, 3.35, 23.158], [3.389, 8.782, 20.527], [3.52, 1.598, 22.681], [6.046, 5.098, 22.87], [3.557, 3.34, 24.644], [1.477, 8.392, 19.998], [10.184, 6.85, 23.154], [4.617, 4.943, 18.888], [1.114, 3.347, 24.695], [9.384, 2.906, 16.452], [7.423, 11.087, 19.768], [4.857, 3.388, 21.002], [1.268, 10.687, 17.346], [6.072, 3.481, 18.887], [10.853, 6.883, 19.24], [3.436, 1.579, 16.222], [0.583, 10.249, 19.358], [6.047, 8.596, 22.86], [4.929, 6.846, 23.165], [3.524, 8.586, 22.68], [8.805, 3.353, 24.624], [5.66, 6.945, 18.942], [4.686, 10.282, 21.043], [4.444, 6.87, 20.865], [2.266, 8.595, 24.265], [2.264, 5.094, 24.271], [8.774, 5.099, 22.667], [1.791, 5.493, 19.59], [9.842, 5.049, 13.451], [8.774, 1.604, 22.666], [7.514, 1.6, 24.249], [7.217, 2.268, 14.673], [3.802, 1.58, 20.537], [8.805, 10.35, 24.616], [3.498, 4.933, 20.517], [2.396, 3.104, 20.293], [8.814, 1.589, 20.569], [3.521, 5.087, 22.687], [1.115, 10.347, 24.693], [4.931, 10.346, 23.158], [6.449, 8.708, 18.928], [2.266, 1.596, 24.267], [10.83, 5.814, 14.966], [0.802, 8.6, 22.871], [8.633, 5.063, 20.59], [6.366, 10.349, 24.679], [8.806, 6.853, 24.618], [9.976, 3.093, 13.248], [8.776, 8.597, 22.664], [4.806, 9.886, 16.958], [7.011, 5.812, 19.823], [6.044, 1.6, 22.864], [0.702, 3.55, 19.274], [6.335, 10.576, 18.192], [4.995, 1.71, 18.94], [3.293, 4.631, 12.607], [6.802, 4.583, 17.207], [6.496, 5.971, 15.616], [8.896, 8.505, 17.031], [6.624, 9.825, 14.484], [7.765, 7.188, 16.841], [2.461, 10.687, 19.95], [5.262, 6.883, 16.851], [7.625, 3.274, 20.115], [0.786, 7.423, 15.58], [4.489, 2.217, 13.606], [7.773, 3.262, 16.11], [7.573, 0.689, 13.754], [2.913, 9.847, 12.542], [10.279, 1.69, 19.108], [4.823, 3.852, 13.308], [1.514, 3.105, 17.436], [10.405, 7.099, 17.289], [1.047, 1.649, 14.759], [4.02, 8.303, 16.816], [1.78, 1.637, 16.436], [9.863, 6.685, 20.956], [5.313, 4.748, 14.879], [9.778, 8.716, 15.509], [6.41, 7.235, 14.288], [8.039, 4.88, 15.064], [9.368, 0.571, 13.744]]}, "run_times": ["melt and quench of 2 cells with the learned potential PET-MAD, 64 runs (172 atoms): 2,129 to 6,232 s each on 4 vCPUs (AMD EPYC, Intel Xeon).", "r²SCAN relaxation, 128 runs (172 atoms): 163 to 1,168 s each on 16 vCPUs (AMD EPYC, Intel Xeon).", "HSE06 single point, 4 runs (172 atoms): 788 to 1,011 s each on 16 vCPUs (AMD EPYC)."]}